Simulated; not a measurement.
{"formula": "Ca2TiO4", "space_group": "I4/mmm", "property": "Seebeck coefficient against doping and temperature", "of": {"carriers": "holes"}, "method": {"name": "Boltzmann equation at a constant relaxation time, on HSE06's bands with spin–orbit coupling, as our own script fitted them to its levels and r²SCAN's", "program": "The DFT code and BoltzTraP2 26.3.1", "known_error": "In our only tests with gaps over 1 eV in r²SCAN, on three oxides and TiCoSb, whose gaps reach 2.2 eV, it fell short of all 14 measured coefficients, typically by a third."}, "notes": ["BoltzTraP2 interpolated the bands from 217 k-points that symmetry leaves distinct, and misses further points near the edges by about 1 meV.", "Each mass is that of one parabolic band with as many holes and the same conductivity or Seebeck coefficient.", "The values without an axis are for grains of all orientations side by side.", "While one sign of carrier conducts, the coefficient depends on how the relaxation time changes with energy, and not on its length. The second set of values has scattering in proportion to the density of states, which in doped crystals missed measurements by more, nearly always falling short, and sometimes had the wrong sign.", "Doping only moves the Fermi level in the static crystal's bands, which is crude at 10²¹ per cm³. Phonon drag and polarons are left out, and whether the crystal can be so doped or so heated isn't calculated.", "The remaining notes are on the crystal's structure and ground state.", "The gap in r²SCAN is typically 20 to 30% too narrow, by our tests."], "caution": "Some of these results are doubtful; see the notes after them.", "values": {"net_doping_per_cm3": [1e+18, 1e+19, 1e+20, 1e+21], "seebeck_coefficient_microvolt_per_K": {"300 K": [621, 424, 233, 84], "600 K": [715, 517, 321, 141], "900 K": [772, 574, 377, 190]}, "seebeck_coefficient_with_scattering_by_density_of_states_microvolt_per_K": {"300 K": [567, 370, 184, 54], "600 K": [660, 462, 267, 90], "900 K": [710, 511, 314, 124]}, "seebeck_coefficient_by_axis_microvolt_per_K": {"a": {"300 K": [627, 429, 237, 80], "600 K": [717, 519, 323, 143], "900 K": [778, 580, 383, 198]}, "c": {"300 K": [617, 419, 229, 87], "600 K": [714, 516, 320, 140], "900 K": [767, 569, 372, 183]}}, "conductivity_over_relaxation_time_1e18_per_ohm_m_s": {"300 K": [0.021, 0.21, 2.0, 19], "600 K": [0.019, 0.19, 1.9, 17], "900 K": [0.016, 0.16, 1.5, 14]}, "conductivity_over_relaxation_time_by_axis_1e18_per_ohm_m_s": {"a": {"300 K": [0.014, 0.14, 1.4, 13], "600 K": [0.013, 0.13, 1.3, 12], "900 K": [0.011, 0.11, 1.1, 9.8]}, "c": {"300 K": [0.035, 0.35, 3.4, 31], "600 K": [0.031, 0.31, 3.0, 28], "900 K": [0.025, 0.25, 2.5, 22]}}, "fermi_level_below_the_valence_band_top_eV": {"300 K": [-0.12, -0.06, 0.0, 0.12], "600 K": [-0.3, -0.19, -0.06, 0.1], "900 K": [-0.51, -0.34, -0.15, 0.05]}, "conductivity_mass_in_electron_masses": {"300 K": [1.3, 1.3, 1.4, 1.5], "600 K": [1.5, 1.5, 1.5, 1.7], "900 K": [1.8, 1.8, 1.8, 2.0]}, "seebeck_mass_in_electron_masses": {"300 K": [2.7, 2.7, 2.7, 2.9], "600 K": [2.8, 2.8, 2.8, 2.8], "900 K": [2.9, 2.9, 2.9, 2.9]}, "highest_power_factor_over_relaxation_time_1e10_W_per_m_K2_s": {"300 K": 14, "600 K": 34, "900 K": 50}, "doping_at_that_power_factor_per_cm3": {"300 K": 5e+20, "600 K": 8e+20, "900 K": 1e+21}, "seebeck_coefficient_at_that_power_factor_microvolt_per_K": {"300 K": 125, "600 K": 155, "900 K": 190}, "gap_of_these_bands_eV": 3.44}, "structure": {"cell": {"a": 3.817, "c": 11.887}, "sites": [["Ca", "4e", 0, 0, 0.3538], ["Ti", "2a", 0, 0, 0], ["O", "4c", 0, 0.5, 0], ["O", "4e", 0, 0, 0.1657]], "relaxed_in": "r²SCAN", "starting_structure": "a calculated one from the Materials Project"}, "ground_state": {"method": "r²SCAN", "program": "dft", "energy_above_hull_meV_per_atom": 43, "magnetic_order": "none"}, "notes_on_the_results": {"notes": ["The bands are r²SCAN's, corrected by a fit to HSE06's own levels at 60 k-points. Near the edges the fit misses a point that is left out of it by about 2 meV, on average.", "The bands have a gap of 3.44 eV, against a gap of 2.35 eV in r²SCAN with spin–orbit coupling.", "Within 0.3 eV of their top, the valence bands have maxima at the zone-boundary point k = (0.5, 0.5, 0) (2 valleys). Here k is in the reciprocal axes of the conventional cell. Valleys with a barrier of under 15 meV between them count as one.", "The highest power factor is sought among the dopings of 10¹⁷ to 10²¹ per cm³ that give the coefficient the carriers' own sign, and leave the Fermi level within 0.5 eV of the gap. At 900 K it is still rising at one of those limits.", "The remaining notes are on the crystal's structure and ground state.", "The crystal lies 43 meV per atom above another structure of this formula, one built by analogy with a form of Ca₂GeO₄, in space group Pnma."]}, "run_times": {"this_property": ["r²SCAN+SOC single point with band energies, 3 runs (7 atoms, 100 k-points): from 8 s (bands at 60 k-points) to 12 s (bands at 68 k-points) on 16 vCPUs, summing to 28 s.", "r²SCAN+SOC single point with band energies (7 atoms, 100 k-points, bands at 12 k-points): 9 s on 4 vCPUs (Intel Xeon).", "Gaussian-process model of a hybrid's correction to the bands, 3 runs: 2 s each on 4 vCPUs (AMD EPYC), summing to 6 s.", "HSE06+SOC single point with band energies, 2 runs (7 atoms, 75 k-points, light settings): 25 s (bands at 28 k-points) and 41 s (bands at 20 k-points) on 16 vCPUs.", "BoltzTraP2, band interpolation and Boltzmann transport (7 atoms, 7 bands, 217 irreducible k-points): 8 s on 4 vCPUs (AMD EPYC).", "BoltzTraP2, band interpolation and search for valleys (7 atoms, 7 bands, 217 irreducible k-points): 5 s on 4 vCPUs (AMD EPYC).", "Together these used 27 vCPU-minutes."]}}